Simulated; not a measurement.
{"formula": "La4SiBiSe2", "space_group": "P2/m", "property": "plasma frequency and Fermi velocity", "method": {"name": "r²SCAN+rVV10", "program": "The DFT code and BoltzTraP2 26.3.1", "known_error": "In our tests on 28 metals, its plasma frequencies missed the measured ones by 13% in the median and were mostly too high, most of all in the magnets Fe and FeSn, at 1.7 and 2.6 times the measured."}, "notes": ["BoltzTraP2 interpolated the bands from 666 irreducible k-points. The sums over the Fermi surface are at 300 K, without spin–orbit coupling. The plasma frequency is Drude's, unscreened. All electrons are taken to have one mean free path λ, which isn't calculated. Correlations that make electrons heavier are left out."], "structure": {"cell": {"a": 7.617, "b": 4.445, "c": 7.756, "beta": 109.52}, "sites": [["La", "2m", 0.2533, 0, 0.7646], ["La", "2n", 0.2455, 0.5, 0.2371], ["Si", "1a", 0, 0, 0], ["Bi", "1f", 0, 0.5, 0.5], ["Se", "1e", 0.5, 0.5, 0], ["Se", "1g", 0.5, 0, 0.5]], "relaxed_in": "r²SCAN+rVV10", "starting_structure": "a calculated one from the Alexandria database"}, "values": {"plasma_frequency_eV": 3.11, "rms_fermi_velocity_1e5_m_per_s": 6.2, "resistivity_times_mean_free_path_1e-16_ohm_m2": 31.7, "lowest_plasma_frequency_eV": 2.99, "highest_plasma_frequency_eV": 3.21, "resistivity_times_mean_free_path_along_best_axis_1e-16_ohm_m2": 30.3, "resistivity_times_mean_free_path_along_worst_axis_1e-16_ohm_m2": 33.4}, "ground_state": {"method": "r²SCAN+rVV10", "program": "dft", "energy_above_hull_meV_per_atom": 49, "magnetic_order": "none"}, "notes_on_the_results": {"notes": ["The plasma frequency is 3.21 eV along b, 3.13 at 7° from the normal to the bc plane and 2.99 at 7° from c, with a root mean square of 3.11. On their own k-mesh, these sums have 0.30 states per eV and atom at the Fermi level.", "The resistivity times λ is 30.3 × 10⁻¹⁶ Ω m² along b, 31.6 at 2° from the normal to the bc plane and 33.4 at 2° from c, with a harmonic mean of 31.7."]}, "run_times": {"this_property": ["r²SCAN+rVV10 single point with band energies, 5 runs (8 atoms, 200 k-points): from 11 s (bands at 100 k-points) to 29 s (bands at 666 k-points) on 16 vCPUs (AMD EPYC), summing to 98 s.", "BoltzTraP2, band interpolation and Boltzmann transport, 3 runs (8 atoms, 2 bands): from 2 s (241 irreducible k-points) to 3 s (666 irreducible k-points) on 4 vCPUs (Intel Xeon), summing to 8 s.", "Together these used 27 vCPU-minutes."]}}